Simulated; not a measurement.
{"formula": "La8NiCu2", "space_group": "C2/m", "property": "Bader charges", "method": {"name": "r²SCAN, with Bader's analysis of the density", "program": "our DFT code", "known_error": "In our tests on over 100 crystals, our DFT code's and VASP's mean charges of an element differed by 0.01 e in the median, and by about 0.3 e at most, in perchlorates, where our DFT code's match a calculation with all the electrons."}, "notes": ["Sites are numbered by element in the order of the structure's list, and are given only where an element's atoms differ by 0.05 e or more.", "A Bader charge is not an oxidation state: in a salt it's usually smaller, and in an alloy it also counts how the atoms share the space.", "Our own script averages the atoms' charges, and gives any maximum of the density on a bond between two like atoms of a non-metal or metalloid to those atoms.", "Electrons between the atoms, as in an electride, count as an atom's unless the density has a maximum there."], "values": {"mean_charges_e": {"La": 0.64, "Ni": -1.78, "Cu": -1.67}, "charges_of_unlike_sites_e": {"La1": 0.34, "La2": 0.9, "La3": 0.63, "La4": 0.69}, "mean_basin_volumes_Å3": {"La": 29.5, "Ni": 28.5, "Cu": 28.4}}, "structure": {"cell": {"a": 18.563, "b": 5.111, "c": 6.921, "beta": 102.04}, "sites": [["La", "4i", 0.0861, 0, 0.4436], ["La", "4i", 0.1646, 0, -0.0299], ["La", "4i", 0.3007, 0, 0.6555], ["La", "4i", 0.4692, 0, 0.1986], ["Ni", "2a", 0, 0, 0], ["Cu", "4i", 0.3125, 0, 0.2522]], "relaxed_in": "r²SCAN", "starting_structure": "a calculated one from the Alexandria database"}, "ground_state": {"method": "r²SCAN", "program": "our DFT code", "energy_above_hull_meV_per_atom": 34, "magnetic_order": "none"}, "run_times": {"this_property": ["Our DFT code, r²SCAN single point with Bader charges (11 atoms, 280 k-points): 33 s on 16 vCPUs (AMD EPYC)."]}}